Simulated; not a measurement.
{"formula": "La2NiGa7", "space_group": "P4mm", "property": "electric field gradients and quadrupole couplings", "method": {"name": "r²SCAN", "program": "our DFT code", "known_error": "In our tests on 74 crystals, 83 quadrupole couplings of various elements lay typically 10% from the measured ones, and within 25% four times in five, though small ones can be far off."}, "notes": ["The gradients are for atoms at rest. Vzz is the tensor's principal value of largest size. A coupling is the size of eQVzz/h, for the isotope's tabulated quadrupole moment Q (Stone, IAEA, INDC(NDS)-0833, 2021). A site's number counts its element's sites in the structure's order.", "The gradient at Ni is less sure than the known error says. In our repeats of gradients over 0.3 × 10²¹ V/m² that passed our other checks, our DFT code's and VASP's sizes differed by over a quarter at 17 of 48 sites of Ni and 12 of 44 of Ir, against 4% of all others."], "caution": "Some of these results are doubtful; see the notes after them.", "values": {"sites": {"La1": {"Vzz_1e21_V_per_m2": 3.1, "asymmetry": 0.0, "isotope": "139La", "quadrupole_coupling_size_MHz": 15.4, "highest_NQR_line_MHz": 3.31}, "La2": {"Vzz_1e21_V_per_m2": 8.14, "asymmetry": 0.0, "isotope": "139La", "quadrupole_coupling_size_MHz": 40.6, "highest_NQR_line_MHz": 8.69}, "Ni": {"Vzz_1e21_V_per_m2": -0.4, "asymmetry": 0.0, "isotope": "61Ni", "quadrupole_coupling_size_MHz": 1.58, "highest_NQR_line_MHz": 0.791}, "Ga1": {"Vzz_1e21_V_per_m2": -3.12, "asymmetry": 0.0, "Vzz_axis": "along c (towards a neighbouring Ni)", "isotope": "69Ga", "quadrupole_coupling_size_MHz": 12.9, "highest_NQR_line_MHz": 6.44}, "Ga2": {"Vzz_1e21_V_per_m2": 1.98, "asymmetry": 0.0, "Vzz_axis": "along c (towards a neighbouring Ga)", "isotope": "69Ga", "quadrupole_coupling_size_MHz": 8.18, "highest_NQR_line_MHz": 4.09}, "Ga3": {"Vzz_1e21_V_per_m2": 0.21, "asymmetry": 0.0, "Vzz_axis": "along c (towards a neighbouring Ga)", "isotope": "69Ga", "quadrupole_coupling_size_MHz": 0.85, "highest_NQR_line_MHz": 0.425}, "Ga4": {"Vzz_1e21_V_per_m2": 8.5, "asymmetry": 0.08, "Vzz_axis": "at right angles to c", "isotope": "69Ga", "quadrupole_coupling_size_MHz": 35.2, "highest_NQR_line_MHz": 17.6}, "Ga5": {"Vzz_1e21_V_per_m2": -6.46, "asymmetry": 0.36, "Vzz_axis": "along c", "isotope": "69Ga", "quadrupole_coupling_size_MHz": 26.7, "highest_NQR_line_MHz": 13.6}}}, "structure": {"cell": {"a": 4.332, "c": 10.359}, "sites": [["La", "1a", 0, 0, 0], ["La", "1b", 0.5, 0.5, 0.4844], ["Ni", "1a", 0, 0, 0.3486], ["Ga", "1a", 0, 0, 0.5754], ["Ga", "1b", 0.5, 0.5, 0.1023], ["Ga", "1b", 0.5, 0.5, 0.8627], ["Ga", "2c", 0.5, 0, 0.2482], ["Ga", "2c", 0.5, 0, 0.7284]], "relaxed_in": "r²SCAN", "starting_structure": "a guess, made by putting other elements into another crystal's structure, and relaxing or resizing it with learned potentials"}, "ground_state": {"method": "r²SCAN", "program": "our DFT code", "energy_above_hull_meV_per_atom": 15, "magnetic_order": "none"}, "notes_on_the_results": {"notes": ["At Ga3, a coarser mesh of k-points changes the gradient by 11%.", "By Löwdin's projections, Ga1's p orbital along the axis of Vzz holds 0.77 electrons, and the two across it 0.72 each on average; Ga4's p orbital along the axis of Vzz holds 0.61 electrons, and the two across it 0.80 each on average; Ga5's p orbital along the axis of Vzz holds 0.78 electrons, and the two across it 0.63 each on average. These counts move charge from anions to cations, so they compare only between sites with like neighbours, and to about 0.03 electron. In our tests an imbalance of under 0.2 electron followed the gradient poorly.", "At La1, La2 and Ni, a coarser mesh of k-points may change the gradient by up to a quarter, or by 0.04 × 10²¹ V/m² where it is small.", "The remaining notes are on the crystal's structure and ground state.", "The crystal lies 15 meV per atom above another structure of this formula, one built by analogy with a form of La₂NiAl₇, in space group I4_1md."]}, "run_times": {"this_property": ["Our DFT code, r²SCAN single point with electric field gradients (10 atoms, 2,000 k-points): 24 s on 16 vCPUs (AMD EPYC).", "Our DFT code, r²SCAN single point with electric field gradients (10 atoms, 968 k-points): 46 s on 4 vCPUs (AMD EPYC).", "Our DFT code, r²SCAN single point (10 atoms, 432 k-points): 58 s on 4 vCPUs (Intel Xeon).", "Together these used 13 vCPU-minutes."]}}